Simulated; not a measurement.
{"formula": "BaCuSn2", "space_group": "Cmcm", "property": "orbital make-up of the electronic states", "method": {"name": "r²SCAN, with Löwdin's projections of the states", "program": "our DFT code", "known_error": "In our tests on 61 crystals, our DFT code and VASP agreed within 0.05 eV on a centre and 1 point on a share nine times in ten, but another choice of orbitals often changes a share by 10 to 60% of itself, and typically moves a centre by 0.1 eV, or by 0.3 for an early metal's d and 0.7 for a metal's p."}, "notes": ["Our DFT code projects the states on free atoms' orbitals, made orthogonal by Löwdin's method, and our own script averages over energy, so counts and shares are approximate.", "A shell's centre is the mean energy of the middle 80% of its filled states, over all its element's atoms, and its marks are the means around their 10% and 90% points. Its count includes its share of the bonds, so a formally empty shell has one too.", "Energies are from the Fermi level, and states are counted down to −12 eV, or −17 for Ba 5p, Sn 5s and Sn 5p. A shell may have gaps between its marks, so its centre is a mean and needn't be a level. Weight in a distant band can pull a mark far out, and the centre too.", "Densities of states are of both spins, and are converged to about 5%, except beside narrow peaks and in dips. Those at the Fermi level are averaged over about 0.1 eV, so beside a steep edge they take in its tail.", "The rest of the states lies in shells that aren't named, such as most elements' outer s, or in no orbital, as between the atoms. Most metals' empty p shells aren't projected on, so their neighbours' counts and shares take in part of that weight.", "The empty d shell of Ba is projected on for the shares, and not for the counts.", "The d shell of Ba is wide enough to take in part of the neighbours' states, so its weight at the Fermi level can be too high.", "These states are calculated without spin–orbit coupling, which would split Ba 5p and Sn 5p.", "The remaining notes are on the crystal's structure and ground state.", "A crystal with this formula and space group has been made, but this one began from another, predicted structure, and needn't have the same arrangement of atoms."], "values": {"filled_shells": {"Ba 5p": {"electrons_per_atom": 6.0, "centre_eV": -14.32, "lower_mark_eV": -14.6, "upper_mark_eV": -14.0}, "Cu 3d": {"electrons_per_atom": 9.7, "centre_eV": -3.57, "lower_mark_eV": -4.1, "upper_mark_eV": -2.8}, "Sn 5s": {"electrons_per_atom": 1.6, "centre_eV": -7.42, "lower_mark_eV": -9.9, "upper_mark_eV": -2.8}, "Sn 5p": {"electrons_per_atom": 3.2, "centre_eV": -2.89, "lower_mark_eV": -7.1, "upper_mark_eV": -0.8}}, "states_at_the_fermi_level_per_eV_per_atom": 0.31, "mean_states_per_eV_per_atom_in_ranges_from_the_fermi_level": {"−1.5 to 0 eV": 0.34, "−0.3 to 0 eV": 0.35, "0 to 0.3 eV": 0.29, "0 to 1.5 eV": 0.53}, "shares_at_the_fermi_level_percent": {"Sn 5p": 48, "Ba 5d": 34, "Cu 3d": 5, "Sn 5s": 4, "the rest": 10}, "states_at_the_fermi_level_per_eV_per_atom_of_its_element": {"Ba 5d": 0.42, "Cu 3d": 0.057, "Sn 5s": 0.024, "Sn 5p": 0.3}}, "structure": {"cell": {"a": 4.351, "b": 13.267, "c": 7.541}, "sites": [["Ba", "4c", 0, 0.056, 0.25], ["Cu", "4c", 0, 0.7839, 0.25], ["Sn", "8f", 0, 0.3349, 0.0529]], "relaxed_in": "r²SCAN", "starting_structure": "a calculated one from the Alexandria database"}, "ground_state": {"method": "r²SCAN", "program": "our DFT code", "energy_above_hull_meV_per_atom": 87, "magnetic_order": "none"}, "notes_on_the_results": {"notes": ["Within 1.5 eV of the Fermi level the density of states, per eV and atom and averaged over about 0.1 eV, is highest (0.74) at +1.10 eV. Within 1.5 eV of the Fermi level it is lowest (0.26) at −0.60 eV.", "The remaining notes are on the crystal's structure and ground state.", "Another structure of this formula, one from the Materials Project in space group Cmcm too but with its atoms arranged differently, lies 62 meV per atom below the crystal."]}, "run_times": {"this_property": ["Our DFT code, r²SCAN single point with density of states, 2 runs (8 atoms, 405 k-points, 2,304-point k-mesh for the density of states): 39 to 55 s each on 16 vCPUs (Intel Xeon).", "Of these, the runs added for the analysis of the shells (methods run: r²SCAN) used 10 vCPU-minutes.", "Of these, the runs added for the analysis of the Fermi level (methods run: r²SCAN) used 15 vCPU-minutes.", "A calculation may also rest on runs that weren't added for it."]}}